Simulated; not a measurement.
{"formula": "C12H11N3O4", "space_group": "P2_1", "property": "electric field gradients and quadrupole couplings", "method": {"name": "r²SCAN+rVV10", "program": "dft", "known_error": "In our tests on 74 crystals, 83 quadrupole couplings of various elements lay typically 10% from the measured ones, and within 25% four times in five, though small ones can be far off."}, "notes": ["The gradients are for atoms at rest. Vzz is the tensor's principal value of largest size. A coupling is the size of eQVzz/h, for the isotope's tabulated quadrupole moment Q (Stone, IAEA, INDC(NDS)-0833, 2021). A site's number counts its element's sites in the structure's order.", "Our tests had no ²H, and no ¹⁴N in a molecule. Where water or a CH₃, NH₃ or NH₄ group turns, a measured coupling is an average, and can be far smaller."], "caution": "Some of these results are doubtful; see the notes after them.", "structure": {"cell": {"a": 7.603, "b": 6.789, "c": 11.013, "beta": 99.39}, "sites": [["C", "2a", 0.0579, 0, 0.2546], ["C", "2a", 0.0943, 0.8766, 0.3562], ["C", "2a", 0.0957, 0.9481, 0.1395], ["C", "2a", 0.1724, 0.6958, 0.3419], ["C", "2a", 0.1745, 0.7667, 0.1271], ["C", "2a", 0.2145, 0.6402, 0.2278], ["C", "2a", 0.2876, 0.1626, 0.7007], ["C", "2a", 0.3046, 0.445, 0.2144], ["C", "2a", 0.3311, 0.2647, 0.809], ["C", "2a", 0.3312, 0.2382, 0.5906], ["C", "2a", 0.4215, 0.4466, 0.8098], ["C", "2a", 0.4234, 0.4115, 0.5953], ["H", "2a", 0.0582, 0.92, 0.4433], ["H", "2a", 0.0641, 0.0478, 0.0624], ["H", "2a", 0.1991, 0.5949, 0.4187], ["H", "2a", 0.2059, 0.723, 0.0386], ["H", "2a", 0.2171, 0.024, 0.7005], ["H", "2a", 0.2944, 0.2116, 0.8941], ["H", "2a", 0.2919, 0.166, 0.503], ["H", "2a", 0.4223, 0.5159, 0.9887], ["H", "2a", 0.4642, 0.4775, 0.5149], ["H", "2a", 0.4595, 0.1439, 0.2978], ["H", "2a", 0.4644, 0.1861, 0.0963], ["O", "2a", 0.0646, 0.7296, 0.6292], ["O", "2a", 0.0683, 0.7933, 0.8222], ["O", "2a", 0.3333, 0.3972, 0.1089], ["O", "2a", 0.3454, 0.3427, 0.3103], ["N", "2a", 0.0303, 0.6873, 0.7314], ["N", "2a", 0.4646, 0.5582, 0.9092], ["N", "2a", 0.4676, 0.5105, 0.7022]], "relaxed_in": "r²SCAN+rVV10", "starting_structure": "a measured one from the Crystallography Open Database"}, "values": {"sites": {"C1": {"Vzz_1e21_V_per_m2": -3.17, "asymmetry": 0.63}, "C2": {"Vzz_1e21_V_per_m2": 3.23, "asymmetry": 0.27}, "C3": {"Vzz_1e21_V_per_m2": 3.28, "asymmetry": 0.26}, "C4": {"Vzz_1e21_V_per_m2": 3.37, "asymmetry": 0.08}, "C5": {"Vzz_1e21_V_per_m2": 3.38, "asymmetry": 0.11}, "C6": {"Vzz_1e21_V_per_m2": 3.27, "asymmetry": 0.23}, "C7": {"Vzz_1e21_V_per_m2": 4.37, "asymmetry": 0.12}, "C8": {"Vzz_1e21_V_per_m2": 3.64, "asymmetry": 0.21}, "C9": {"Vzz_1e21_V_per_m2": 1.76, "asymmetry": 0.74}, "C10": {"Vzz_1e21_V_per_m2": 2.1, "asymmetry": 0.07}, "C11": {"Vzz_1e21_V_per_m2": -2.69, "asymmetry": 0.89}, "C12": {"Vzz_1e21_V_per_m2": -3.4, "asymmetry": 0.72}, "H1": {"Vzz_1e21_V_per_m2": 2.86, "asymmetry": 0.03, "isotope": "2H", "quadrupole_coupling_size_MHz": 0.197, "highest_NQR_line_MHz": 0.15}, "H2": {"Vzz_1e21_V_per_m2": 2.87, "asymmetry": 0.05, "isotope": "2H", "quadrupole_coupling_size_MHz": 0.199, "highest_NQR_line_MHz": 0.151}, "H3": {"Vzz_1e21_V_per_m2": 2.88, "asymmetry": 0.03, "isotope": "2H", "quadrupole_coupling_size_MHz": 0.199, "highest_NQR_line_MHz": 0.15}, "H4": {"Vzz_1e21_V_per_m2": 2.84, "asymmetry": 0.03, "isotope": "2H", "quadrupole_coupling_size_MHz": 0.196, "highest_NQR_line_MHz": 0.149}, "H5": {"Vzz_1e21_V_per_m2": 2.75, "asymmetry": 0.03, "isotope": "2H", "quadrupole_coupling_size_MHz": 0.19, "highest_NQR_line_MHz": 0.144}, "H6": {"Vzz_1e21_V_per_m2": 2.87, "asymmetry": 0.08, "isotope": "2H", "quadrupole_coupling_size_MHz": 0.199, "highest_NQR_line_MHz": 0.153}, "H7": {"Vzz_1e21_V_per_m2": 2.94, "asymmetry": 0.06, "isotope": "2H", "quadrupole_coupling_size_MHz": 0.203, "highest_NQR_line_MHz": 0.155}, "H8": {"Vzz_1e21_V_per_m2": 2.95, "asymmetry": 0.2, "isotope": "2H", "quadrupole_coupling_size_MHz": 0.204, "highest_NQR_line_MHz": 0.163}, "H9": {"Vzz_1e21_V_per_m2": 2.79, "asymmetry": 0.05, "isotope": "2H", "quadrupole_coupling_size_MHz": 0.193, "highest_NQR_line_MHz": 0.147}, "H10": {"Vzz_1e21_V_per_m2": 1.78, "asymmetry": 0.28, "isotope": "2H", "quadrupole_coupling_size_MHz": 0.123, "highest_NQR_line_MHz": 0.101}, "H11": {"Vzz_1e21_V_per_m2": 2.68, "asymmetry": 0.24, "isotope": "2H", "quadrupole_coupling_size_MHz": 0.185, "highest_NQR_line_MHz": 0.15}, "O1": {"Vzz_1e21_V_per_m2": -21.9, "asymmetry": 0.7, "isotope": "17O", "quadrupole_coupling_size_MHz": 13.6, "highest_NQR_line_MHz": 3.78}, "O2": {"Vzz_1e21_V_per_m2": -22.3, "asymmetry": 0.65, "isotope": "17O", "quadrupole_coupling_size_MHz": 13.8, "highest_NQR_line_MHz": 3.86}, "O3": {"Vzz_1e21_V_per_m2": -12.6, "asymmetry": 0.58, "isotope": "17O", "quadrupole_coupling_size_MHz": 7.82, "highest_NQR_line_MHz": 2.22}, "O4": {"Vzz_1e21_V_per_m2": -12.4, "asymmetry": 0.55, "isotope": "17O", "quadrupole_coupling_size_MHz": 7.7, "highest_NQR_line_MHz": 2.19}, "N1": {"Vzz_1e21_V_per_m2": -2.61, "asymmetry": 0.04, "Vzz_axis": "at 61° to its shortest bond (to O)", "isotope": "14N", "quadrupole_coupling_size_MHz": 1.29, "highest_NQR_line_MHz": 0.978}, "N2": {"Vzz_1e21_V_per_m2": -6.43, "asymmetry": 0.55, "Vzz_axis": "at 90° to the line to its nearest atom, an H", "isotope": "14N", "quadrupole_coupling_size_MHz": 3.18, "highest_NQR_line_MHz": 2.83}, "N3": {"Vzz_1e21_V_per_m2": 3.76, "asymmetry": 0.7, "Vzz_axis": "along c", "isotope": "14N", "quadrupole_coupling_size_MHz": 1.86, "highest_NQR_line_MHz": 1.72}}}, "ground_state": {"method": "r²SCAN+rVV10", "program": "dft", "energy_above_hull_meV_per_atom": 291, "magnetic_order": "none"}, "notes_on_the_results": {"notes": ["By Löwdin's projections, N1's p orbital along the axis of Vzz holds 1.13 electrons, and the two across it 1.06 each on average; N2's p orbital along the axis of Vzz holds 1.64 electrons, and the two across it 1.30 each on average; N3's p orbital along the axis of Vzz holds 1.18 electrons, and the two across it 1.40 each on average. These counts move charge from anions to cations, so they compare only between sites with like neighbours, and to about 0.03 electron. In our tests such counts followed large changes of a gradient, but not always those of about 10%.", "Where the asymmetry is near 1, Vzz's sign and axis say little.", "The remaining notes are on the crystal's structure and ground state.", "In our tests on crystals of molecules, so narrow a gap in r²SCAN+rVV10 was typically 25 to 40% narrower than HSE06's, which may itself be too narrow."]}, "run_times": {"this_property": ["r²SCAN+rVV10 single point with electric field gradients (60 atoms, 72 k-points): 34 s on 16 vCPUs (AMD EPYC).", "r²SCAN+rVV10 single point (60 atoms, 72 k-points): 45 s on 16 vCPUs (AMD EPYC).", "Together these used 21 vCPU-minutes."]}}